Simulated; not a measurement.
{"material": "amorphous Ge₁₉Si₉Ga₆Se₄₆.₉Te₁₉.₁", "family": "chalcogenide glasses", "design": {"Ge": 19, "As": 0, "Sb": 0, "Si": 9, "Ga": 6, "chalcogens": {"Se": 71, "Te": 29}}, "nominal_atomic_percent": {"Ge": 19, "Si": 9, "Ga": 6, "Se": 46.86, "Te": 19.14}, "method": "A learned potential (a NEP fitted to r²SCAN-D3) cooled 16 melts of about 400 atoms from 1400 K at 0.5 K/ps in LAMMPS. The melts were cooled under 0.1 GPa, which was then released. The densities and neighbours are the potential's, at 300 K, over the 16 that stayed amorphous. The mean coordination counts an atom's neighbours, which lie within 1.18 times the sum of the covalent radii. The neighbours are counted in the same way. The rest are means over small cells, which the potential quenched faster. r²SCAN-D3 in the DFT code relaxed the atoms without spin, in a cell whose volume the potential had set, and HSE06 was run on the result. A gap lies between a cell's highest filled and lowest empty levels at Γ. The gap without tail states leaves about four orbitals per hundred atoms out of each band. The formation energy is from the elements' crystals, with no correction. The quench is many orders of magnitude faster than any real melt's, and the glass has no hydrogen or pores, so a deposited film may be denser or lighter. This composition may crystallise or unmix when it is really melted. In tests r²SCAN-D3 lowered the potential's resting cells by 20 to 75 meV/atom, so the potential's structures are approximate.", "check_against_measurements": {"summary": "This method's density was compared with 44 bulk chalcogenide glasses. It was 5% low on average and 12% low at worst, and a change between any two was off by 4.4% (root mean square). Between like glasses of one series it did no better than keeping the volume of an atom constant. The error follows the composition, for a reason that is unchecked. Ge–As–Se glasses with at most 25% Ge and at least 60% Se were 6 to 10% too light and GeS₂ 12%, while selenides with 33 to 40% Ge were within 2%, glasses with Ga within about 3%, and tellurides 0 to 5% too light. The number density is the same quantity over the known mean mass, so it has the same errors. No deposited film was compared, and nor was any gap, formation energy or coordination number.", "properties": {"density": {"bar": "met", "least_change_taken_as_resolved": "13%"}, "number density": {"bar": "met", "least_change_taken_as_resolved": "13%"}}}, "density_g_per_cm3": {"mean": 4.307, "standard_error": 0.014}, "atoms_per_nm3": {"mean": 31.656, "standard_error": 0.101}, "mean_coordination": {"mean": 2.727, "standard_error": 0.002}, "formation_energy_ev_per_atom": {"mean": -0.227, "standard_error": 0.005}, "r2scan_gap_ev": {"mean": 0.706, "standard_error": 0.072}, "r2scan_gap_without_tail_states_ev": {"mean": 1.455, "standard_error": 0.048}, "hse06_gap_ev": {"mean": 1.081, "standard_error": 0.083}, "hse06_gap_without_tail_states_ev": {"mean": 1.92, "standard_error": 0.051}, "each_glass_density_g_per_cm3": [4.314, 4.313, 4.36, 4.247, 4.175, 4.329, 4.361, 4.271, 4.273, 4.358, 4.292, 4.367, 4.298, 4.253, 4.392, 4.312], "neighbours": {"Ga": {"Ge": {"number": 0.016, "distance_angstrom": 2.523}, "Se": {"number": 3.07, "distance_angstrom": 2.44}, "Te": {"number": 0.911, "distance_angstrom": 2.642}}, "Ge": {"Ga": {"number": 0.005, "distance_angstrom": 2.523}, "Ge": {"number": 0.164, "distance_angstrom": 2.542}, "Si": {"number": 0.002, "distance_angstrom": 2.463}, "Se": {"number": 2.416, "distance_angstrom": 2.431}, "Te": {"number": 1.153, "distance_angstrom": 2.671}}, "Si": {"Ge": {"number": 0.003, "distance_angstrom": 2.463}, "Si": {"number": 0.007, "distance_angstrom": 2.309}, "Se": {"number": 3.691, "distance_angstrom": 2.294}, "Te": {"number": 0.299, "distance_angstrom": 2.539}}, "Se": {"Ga": {"number": 0.393, "distance_angstrom": 2.44}, "Ge": {"number": 0.98, "distance_angstrom": 2.431}, "Si": {"number": 0.709, "distance_angstrom": 2.294}, "Se": {"number": 0.002, "distance_angstrom": 2.36}, "Te": {"number": 0.038, "distance_angstrom": 2.602}}, "Te": {"Ga": {"number": 0.286, "distance_angstrom": 2.642}, "Ge": {"number": 1.144, "distance_angstrom": 2.671}, "Si": {"number": 0.14, "distance_angstrom": 2.539}, "Se": {"number": 0.094, "distance_angstrom": 2.602}, "Te": {"number": 0.542, "distance_angstrom": 2.797}}}, "small_cells": {"asked": 6, "relaxed": 6, "with_hse06": 6, "whose_relaxation_ended_early": 0, "with_crystalline_order": 0}, "run_times": ["a learned potential's quench at 0.5 K/ps in LAMMPS, 4 melts to a run, 4 runs (399 to 401 atoms): 4,964 to 5,329 s each on 4 vCPUs (Intel Xeon).", "a learned potential's quench of 6 small cells in LAMMPS (78 atoms): 187 s on 4 vCPUs (Intel Xeon).", "r²SCAN-D3 relaxation, 6 runs (77 to 80 atoms): 87 to 570 s each on 16 vCPUs (AMD EPYC, Intel Xeon).", "r²SCAN-D3 single point, 6 runs (77 to 80 atoms): 9 to 16 s each on 16 vCPUs (AMD EPYC, Intel Xeon).", "HSE06 single point, 6 runs (77 to 80 atoms): 29 to 43 s each on 16 vCPUs (AMD EPYC)."]}